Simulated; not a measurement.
{"formula": "Y6ZnTe3Se2", "space_group": "C2/m", "property": "electric field gradients and quadrupole couplings", "method": {"name": "r²SCAN+rVV10", "program": "dft", "known_error": "In our tests on 74 crystals, 83 quadrupole couplings of various elements lay typically 10% from the measured ones, and within 25% four times in five, though small ones can be far off."}, "notes": ["The gradients are for atoms at rest. Vzz is the tensor's principal value of largest size. A coupling is the size of eQVzz/h, for the isotope's tabulated quadrupole moment Q (Stone, IAEA, INDC(NDS)-0833, 2021). A site's number counts its element's sites in the structure's order.", "Spin–orbit coupling is left out, which can move the gradients at and beside Te. In our tests it moved some heavy elements' by next to nothing, and Bi's in Bi₂Se₃ by over half."], "caution": "Some of these results are doubtful; see the notes after them.", "values": {"sites": {"Y1": {"Vzz_1e21_V_per_m2": -4.54, "asymmetry": 0.07}, "Y2": {"Vzz_1e21_V_per_m2": -4.68, "asymmetry": 0.07}, "Zn": {"Vzz_1e21_V_per_m2": 0.6, "asymmetry": 0.74, "Vzz_axis": "along b", "isotope": "67Zn", "quadrupole_coupling_size_MHz": 1.78, "highest_NQR_line_MHz": 0.492}, "Te1": {"Vzz_1e21_V_per_m2": 6.83, "asymmetry": 0.08}, "Te2": {"Vzz_1e21_V_per_m2": 4.41, "asymmetry": 0.8}, "Se": {"Vzz_1e21_V_per_m2": -0.36, "asymmetry": 0.77}}}, "structure": {"cell": {"a": 7.269, "b": 12.565, "c": 7.41, "beta": 108.94}, "sites": [["Y", "4i", 0.2467, 0, 0.7757], ["Y", "8j", 0.2343, 0.161, 0.2214], ["Zn", "2a", 0, 0, 0], ["Te", "2d", 0, 0.5, 0.5], ["Te", "4h", 0, 0.1716, 0.5], ["Se", "4g", 0, 0.3344, 0]], "relaxed_in": "r²SCAN+rVV10", "starting_structure": "a calculated one from the Alexandria database"}, "ground_state": {"method": "r²SCAN+rVV10", "program": "dft", "energy_above_hull_meV_per_atom": 0, "magnetic_order": "none"}, "notes_on_the_results": {"notes": ["At Zn, a coarser mesh of k-points changes the gradient by 20%.", "At Y1, Y2, Te1, Te2 and Se, a coarser mesh of k-points may change the gradient by up to a quarter, or by 0.04 × 10²¹ V/m² where it is small.", "Where the asymmetry is near 1, Vzz's sign and axis say little."]}, "run_times": {"this_property": ["r²SCAN+rVV10 single point with electric field gradients, 2 runs (12 atoms): 19 s (288 k-points) and 30 s (648 k-points) on 16 vCPUs (AMD EPYC)."]}}